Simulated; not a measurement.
{"material": "amorphous SiO₂/largely crystalline HfO₂ with an oxide layer of 50% In and 50% La, at 10.9×10¹⁴ cations/cm²", "family": "thinner and thicker dipole layers between amorphous silica and largely crystalline hafnia", "design": {"dopant": "In", "codopant": "La", "share": 50, "cations": 12}, "added_cations_1e14_per_cm2": {"In": 5.44, "La": 5.44}, "method": "Learned potentials made this structure. NEP89 quenched the two films, and PET-MAD relaxed them, and then, with every mass set to 25 u, melted the middle of the stack at 5000 K, held it at 3200 K for 4.5 ps, cooled it to 1400 K in 9 ps and then to 100 K, and relaxed it. r²SCAN at 500 eV (PAW, Γ point, dipole correction) then relaxed it for up to 12 steps, towards 0.12 eV/Å. Atoms tagged 0 stayed where the potentials put them, and those tagged 2 moved as one body. The undoped stacks' and crystalline oxides' values were calculated beforehand in the DFT code, with the same PAW files. A threshold shift is the vacuum step of a blank, which is the same stack with a layer of HfO₂, less this stack's. The blank's layer has as many cations as this one. What HSE06 adds to the blank is taken from a blank with eight. No cell was tested for whether bonds still join the silica to the hafnia.", "check_against_measurements": "At this dose the method failed its check. With La, Al and Y, mean shifts from the blank were 0.37 V off, where predicting no shift gives 0.29, though the three came out in the measured order. From the stack with no layer, which wasn't the check's zero, they were 0.20 V off. The measured values were interpolated or scaled from other doses, and the other elements and quantities are unchecked at this one. No measured shift was compared for In. Measured with La alone, in other stacks: −55 mV for each 10¹⁴/cm² (Suarez-Segovia et al., IEEE Electron Device Letters), and −0.35 V from a cap of unknown dose (Sato et al., VLSI Symposium 2008).", "limits": "There is no silicon channel, gate metal or fixed charge, and the layer was put at the interface by hand. The potentials have no explicit long-range electrostatics. PET-MAD's energies favour large dipoles more than r²SCAN's do, so it probably exaggerates differences between layers. The slab's free faces can set its gap. The melt's height is fixed by an assumed volume for each oxide, which the added thickness mostly repeats.", "note": "This is one small glass. Its step scatters from glass to glass by 0.6 to 1.2 V, depending on the layer, so only the mean of many is a prediction. A state's shares are as the DFT code divides it among the atoms, and another division would give other shares.", "zero_of_the_shifts": "The blank only adds HfO₂ to HfO₂, which should shift nothing, yet its vacuum step lies 0.41 ± 0.05 V from that of the stack with no layer, for an unknown cause. So the zero of these shifts is unsure by about that much, and those from the blank were mostly more negative than the measured ones.", "threshold_shift_of_all_cells_V": {"mean": -0.712, "standard_error": 0.066, "cells": 126, "mean_from_the_stack_with_no_layer": -0.309}, "r2SCAN": {"vacuum_step_hafnia_less_silica_eV": -0.898, "slab_gap_eV": 3.505, "highest_filled_state_shares": {"O": 0.94, "Si": 0.0, "Hf": 0.02, "In": 0.02, "La": 0.03}, "lowest_empty_state_shares": {"O": 0.55, "Si": 0.04, "Hf": 0.05, "In": 0.33, "La": 0.03}, "threshold_shift_V": -0.17, "largest_force_left_eV_per_angstrom": 0.569, "dopants": {"In": {"effective_coordination_number": 4.7, "oxygen_bond_angstrom": 2.107, "share_of_its_oxygens_on_Si": 0.28, "share_of_its_oxygens_on_Hf": 0.72}, "La": {"effective_coordination_number": 5.4, "oxygen_bond_angstrom": 2.436, "share_of_its_oxygens_on_Si": 0.31, "share_of_its_oxygens_on_Hf": 0.76}}, "Si_O_Si_bridges": 41, "oxygens_on_one_Si": 14, "O_O_bonds": 0}, "structure_from_the_learned_potentials": {"cell_angstrom": [10.5, 10.5, 31.0], "elements": "O O Si O Si O Si O O O O Si O Si O O Si O O O O O O Si O O O O Si O O O Si Si Si O O Si O O Si O Si O O Si Si O O Si O Si Si O Si Si O O O O O O O O O O O Si O O Si Si Hf O O Hf O Hf Hf O O O O O O Hf O Hf O O O O O Hf Hf O Hf Hf O O Hf Hf O O Hf Hf Hf O O Hf O Hf O O O O O O Hf Hf O O O Hf O Hf O O O O O O O O O O O O Hf O O O Hf Hf O O O O O O O In La In In In O O O In La La O O O O O La O La O O La In", "tags": "111000110001001010101111110011110111101001001100010100001011100110110101222222112212222211212222122111211211212111222212121211211121111121121121111111111111111111111111111111", "positions_angstrom": [[9.478, 3.777, 11.51], [1.141, 2.385, 11.381], [0.744, 6.128, 11.015], [10.055, 2.446, 9.16], [4.059, 4.326, 6.21], [10.076, 6.903, 8.002], [4.165, 7.286, 10.684], [10.368, 4.002, 15.262], [9.13, 8.247, 6.124], [6.52, 6.773, 7.965], [8.006, 0.011, 6.056], [2.966, 10.006, 11.599], [5.602, 4.932, 6.144], [1.937, 6.441, 5.902], [1.109, 7.344, 9.968], [5.473, 0.71, 6.793], [5.842, 7.009, 13.258], [7.048, 4.171, 8.197], [7.307, 6.95, 12.559], [9.766, 10.467, 7.908], [8.973, 0.492, 10.507], [5.401, 7.946, 9.91], [1.548, 10.295, 12.368], [3.574, 1.662, 9.558], [3.135, 3.223, 9.903], [9.753, 6.552, 11.603], [3.003, 5.303, 5.364], [2.064, 6.485, 7.528], [8.753, 0.402, 12.13], [3.409, 6.062, 9.907], [5.279, 4.486, 9.966], [4.7, 6.631, 12.1], [3.913, 1.186, 6.637], [8.207, 6.769, 11.2], [6.881, 4.224, 9.796], [2.798, 0.57, 10.434], [1.688, 5.914, 12.314], [9.46, 9.825, 6.418], [7.623, 5.521, 10.392], [7.665, 1.368, 8.25], [1.809, 9.397, 6.16], [7.996, 7.973, 10.108], [6.841, 5.403, 7.142], [6.835, 9.361, 8.169], [8.929, 9.482, 12.857], [0.109, 3.302, 10.467], [6.793, 7.977, 9.024], [0.389, 10.054, 5.634], [3.007, 0.001, 5.927], [3.047, 8.667, 17.764], [3.948, 2.685, 5.918], [3.812, 4.59, 9.29], [1.074, 7.456, 8.363], [0.328, 6.162, 5.597], [9.141, 1.09, 8.924], [9.542, 6.713, 6.475], [3.098, 9.458, 14.65], [3.537, 4.511, 7.691], [5.262, 0.407, 14.957], [7.335, 2.941, 10.563], [0.757, 4.751, 10.07], [3.166, 1.264, 8.082], [1.465, 8.93, 7.723], [4.274, 10.395, 12.52], [3.16, 8.483, 11.121], [2.218, 7.992, 5.398], [7.36, 1.043, 12.705], [1.06, 1.337, 12.631], [8.254, 5.712, 6.362], [5.124, 1.395, 9.75], [6.946, 0.243, 7.299], [4.569, 9.783, 14.054], [9.832, 8.749, 25.198], [2.828, 2.251, 23.63], [8.077, 4.655, 25.625], [8.081, 0.841, 24.11], [9.826, 2.254, 23.627], [4.579, 0.841, 24.113], [6.404, 2.06, 14.592], [10.237, 4.072, 20.605], [2.829, 7.499, 23.613], [1.08, 9.893, 25.63], [6.295, 1.204, 19.732], [8.083, 9.898, 25.631], [9.83, 4.972, 23.81], [6.331, 8.75, 25.202], [6.329, 10.226, 23.821], [1.082, 6.087, 24.093], [8.023, 3.301, 14.65], [0.591, 10.017, 15.176], [4.577, 9.897, 25.636], [1.199, 8.84, 21.259], [9.835, 7.5, 23.61], [2.831, 3.505, 25.211], [6.33, 3.508, 25.206], [8.078, 2.212, 25.582], [2.043, 0.718, 15.686], [9.828, 3.506, 25.209], [9.832, 10.226, 23.814], [9.62, 7.839, 15.637], [8.088, 10.37, 19.857], [9.101, 2.55, 16.321], [4.581, 2.21, 25.586], [6.063, 6.044, 19.835], [4.351, 5.081, 20.206], [1.08, 0.84, 24.109], [1.126, 5.277, 19.862], [1.104, 6.292, 21.899], [1.08, 7.451, 25.569], [9.934, 7.574, 21.515], [1.08, 4.649, 25.626], [1.585, 3.874, 16.318], [8.077, 0.892, 15.661], [8.163, 6.546, 21.857], [6.33, 4.973, 23.805], [8.083, 7.457, 25.564], [6.325, 2.252, 23.626], [2.832, 4.97, 23.812], [2.844, 7.699, 21.447], [8.081, 6.09, 24.091], [7.734, 6.421, 17.564], [4.582, 4.654, 25.627], [4.818, 3.438, 21.254], [2.83, 8.748, 25.201], [1.085, 1.443, 21.816], [9.657, 2.398, 21.479], [1.076, 2.206, 25.583], [4.432, 6.187, 21.984], [2.84, 6.415, 19.846], [5.196, 2.864, 13.153], [6.332, 7.502, 23.612], [8.035, 0.988, 21.954], [2.48, 3.908, 20.483], [6.534, 9.069, 20.019], [8.303, 3.303, 17.847], [10.053, 6.739, 19.571], [4.584, 7.456, 25.564], [3.188, 8.922, 19.395], [6.373, 2.21, 21.545], [2.83, 10.224, 23.817], [1.06, 4.76, 17.95], [4.609, 1.03, 22.029], [4.58, 6.088, 24.092], [2.97, 2.263, 21.472], [9.116, 9.245, 21.041], [5.791, 3.101, 16.091], [4.592, 4.337, 18.318], [3.164, 1.157, 19.81], [5.482, 5.9, 14.36], [5.563, 8.502, 13.843], [9.927, 1.354, 12.944], [9.356, 7.688, 17.699], [3.534, 4.634, 13.279], [9.06, 9.718, 14.916], [5.914, 1.866, 11.491], [4.726, 10.165, 20.287], [9.184, 9.634, 18.333], [0.527, 1.886, 16.641], [9.634, 1.308, 19.84], [9.56, 3.676, 13.426], [1.402, 7.722, 15.085], [1.006, 10.39, 19.553], [2.482, 5.274, 15.186], [4.187, 7.752, 17.103], [7.837, 3.483, 21.28], [1.533, 8.115, 17.391], [1.866, 1.94, 13.894], [5.642, 5.915, 16.85], [3.02, 2.48, 16.325], [8.175, 4.989, 19.483], [4.491, 8.754, 21.757], [2.952, 10.284, 17.274], [4.757, 2.139, 17.816], [6.25, 7.502, 21.419]]}, "structure_after_r2SCAN": {"cell_angstrom": [10.5, 10.5, 31.0], "elements": "O O Si O Si O Si O O O O Si O Si O O Si O O O O O O Si O O O O Si O O O Si Si Si O O Si O O Si O Si O O Si Si O O Si O Si Si O Si Si O O O O O O O O O O O Si O O Si Si Hf O O Hf O Hf Hf O O O O O O Hf O Hf O O O O O Hf Hf O Hf Hf O O Hf Hf O O Hf Hf Hf O O Hf O Hf O O O O O O Hf Hf O O O Hf O Hf O O O O O O O O O O O O Hf O O O Hf Hf O O O O O O O In La In In In O O O In La La O O O O O La O La O O La In", "tags": "111000110001001010101111110011110111101001001100010100001011100110110101222222112212222211212222122111211211212111222212121211211121111121121121111111111111111111111111111111", "positions_angstrom": [[9.6, 3.888, 11.526], [1.127, 2.3, 11.37], [0.727, 6.094, 10.979], [10.055, 2.446, 9.16], [4.059, 4.326, 6.21], [10.076, 6.903, 8.002], [4.148, 7.291, 10.616], [10.067, 3.296, 15.079], [9.13, 8.247, 6.124], [6.52, 6.773, 7.965], [8.006, 0.011, 6.056], [3.049, 9.937, 11.58], [5.602, 4.932, 6.144], [1.937, 6.441, 5.902], [1.093, 7.318, 9.953], [5.473, 0.71, 6.793], [5.789, 6.715, 13.186], [7.048, 4.171, 8.197], [7.255, 6.782, 12.507], [9.766, 10.467, 7.908], [8.924, 0.373, 10.416], [5.41, 7.95, 9.891], [1.536, 10.208, 12.116], [3.691, 1.75, 9.498], [3.182, 3.266, 9.932], [9.771, 6.566, 11.581], [3.003, 5.303, 5.364], [2.064, 6.485, 7.528], [8.694, 0.052, 12.022], [3.4, 6.074, 9.835], [5.319, 4.567, 9.976], [4.61, 6.633, 12.033], [3.913, 1.186, 6.637], [8.23, 6.794, 11.192], [6.923, 4.277, 9.801], [3.26, 0.694, 10.614], [1.685, 5.927, 12.275], [9.46, 9.825, 6.418], [7.724, 5.573, 10.275], [7.665, 1.368, 8.25], [1.809, 9.397, 6.16], [7.985, 8.011, 10.116], [6.841, 5.403, 7.142], [6.835, 9.361, 8.169], [8.831, 9.117, 12.674], [0.137, 3.29, 10.468], [6.793, 7.977, 9.024], [0.389, 10.054, 5.634], [3.007, 0.001, 5.927], [2.47, 7.531, 17.431], [3.948, 2.685, 5.918], [3.854, 4.62, 9.273], [1.074, 7.456, 8.363], [0.328, 6.162, 5.597], [9.141, 1.09, 8.924], [9.542, 6.713, 6.475], [2.916, 8.853, 14.444], [3.537, 4.511, 7.691], [4.98, -0.084, 15.131], [7.402, 3.059, 10.678], [0.816, 4.717, 10.033], [3.166, 1.264, 8.082], [1.465, 8.93, 7.723], [4.304, 9.984, 12.63], [3.121, 8.503, 10.872], [2.218, 7.992, 5.398], [7.232, 0.65, 12.47], [0.943, 1.168, 12.543], [8.254, 5.712, 6.362], [5.268, 1.685, 9.36], [6.946, 0.243, 7.299], [4.432, 9.276, 14.125], [9.56, 7.654, 24.674], [2.557, 1.157, 23.106], [7.806, 3.561, 25.101], [7.809, -0.253, 23.586], [9.555, 1.159, 23.103], [4.308, -0.253, 23.589], [6.094, 1.484, 14.282], [9.945, 2.889, 20.01], [2.557, 6.405, 23.089], [0.808, 8.799, 25.106], [6.067, 0.045, 19.148], [7.812, 8.803, 25.107], [9.559, 3.878, 23.286], [6.059, 7.656, 24.678], [6.057, 9.132, 23.297], [0.81, 4.992, 23.569], [7.635, 2.762, 14.513], [0.315, 9.14, 14.77], [4.305, 8.802, 25.112], [0.919, 7.803, 20.949], [9.564, 6.405, 23.086], [2.559, 2.41, 24.687], [6.058, 2.414, 24.682], [7.806, 1.117, 25.058], [1.679, -0.172, 15.515], [9.557, 2.411, 24.685], [9.56, 9.132, 23.29], [9.442, 6.868, 15.036], [7.789, 9.242, 18.913], [8.797, 1.814, 16.045], [4.31, 1.115, 25.062], [5.73, 5.05, 19.3], [4.038, 4.031, 19.724], [0.809, -0.254, 23.585], [0.829, 4.174, 19.386], [0.783, 5.232, 21.393], [0.808, 6.356, 25.045], [9.693, 6.56, 20.963], [0.809, 3.555, 25.102], [1.452, 2.94, 15.805], [7.796, 0.27, 15.226], [7.893, 5.559, 21.325], [6.058, 3.878, 23.281], [7.811, 6.363, 25.04], [6.054, 1.158, 23.102], [2.56, 3.875, 23.288], [2.558, 6.634, 20.958], [7.809, 4.996, 23.567], [7.559, 5.363, 17.117], [4.31, 3.559, 25.103], [4.649, 2.201, 20.306], [2.558, 7.654, 24.677], [0.814, 0.36, 21.236], [9.34, 1.259, 20.923], [0.804, 1.112, 25.059], [4.172, 5.101, 21.486], [2.523, 5.351, 19.375], [5.024, 2.35, 12.774], [6.06, 6.408, 23.088], [7.787, -0.169, 21.449], [2.217, 2.907, 20.207], [6.275, 7.98, 19.48], [7.668, 2.239, 17.547], [9.789, 5.586, 19.125], [4.312, 6.362, 25.04], [2.83, 7.791, 19.02], [6.153, 1.02, 21.004], [2.558, 9.13, 23.293], [0.889, 3.709, 17.491], [4.366, -0.046, 21.52], [4.309, 4.994, 23.568], [2.731, 1.176, 20.95], [9.053, 8.103, 19.888], [5.301, 2.648, 15.594], [4.111, 3.53, 17.794], [2.922, 0.065, 19.32], [5.433, 5.404, 14.038], [5.551, 8.086, 14.04], [9.805, 1.1, 12.766], [9.197, 6.575, 17.114], [3.57, 4.232, 12.923], [8.763, 8.903, 14.856], [6.083, 1.636, 11.138], [4.456, 9.071, 19.745], [8.429, 8.597, 17.142], [0.135, 0.986, 16.279], [9.257, 0.189, 19.232], [9.082, 3.315, 13.302], [1.178, 6.907, 14.541], [0.744, 9.37, 19.213], [2.368, 4.406, 14.768], [3.548, 6.772, 16.536], [7.567, 2.36, 20.839], [0.945, 6.964, 17.179], [1.657, 1.56, 13.925], [5.345, 5.057, 16.503], [2.691, 1.435, 16.328], [7.864, 4.004, 19.1], [4.223, 7.69, 21.255], [2.201, 9.144, 17.042], [4.678, 1.371, 17.439], [5.962, 6.457, 20.91]]}, "run_times": ["melt and quench of 2 cells with the learned potential PET-MAD, 64 runs (174 atoms): 2,218 to 4,965 s each on 4 vCPUs (AMD EPYC, Intel Xeon).", "r²SCAN relaxation, 128 runs (174 atoms): 149 to 1,180 s each on 16 vCPUs (AMD EPYC, Intel Xeon).", "HSE06 single point, 4 runs (174 atoms): 470 to 795 s each on 16 vCPUs (AMD EPYC, Intel Xeon)."]}